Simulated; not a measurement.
{"title": "The residual resistivity of Mo (bcc) with Si on sites of Mo, 6.0 for each 100 of all its sites", "composition, at.%": {"Mo": 94.0, "Si": 6.0}, "the perfect crystal": "Mo (bcc), Im-3m (229)", "series": ["The residual resistivity of Mo (bcc) with Si on sites of Mo", "The residual resistivity of Mo (bcc) with defects, about 6 for each 100 of all the crystal's sites", "The residual resistivity of metals with Si on sites of the host, about 6 for each 100 of all the crystal's sites"], "method": "The Kubo–Greenwood formula, summed by our own script on the levels and velocities of plane-wave PAW DFT in VASP 6.6.1, in r²SCAN, PBEsol and LDA, all on structures that PBEsol relaxed at 400 eV on 2×2×2 k-points. Each method has one self-consistent run on each cell, on 8 other inequivalent k-points, at 400 eV, with a Gaussian smearing of 0.1 eV and the PBE PAW datasets Si and Mo. The runs have no spin, and no moments were tried. A periodic cell conducts perfectly by itself, so each one's conductivity, as a mean over directions, was summed with an added scattering rate η of 0.1 to 0.5 eV (a Lorentzian's half width), and fitted to 1/(ρ + aη) + cη. The result is the cells' mean ρ, and the extrapolation is our own. The atoms are at rest, so it leaves out phonons, as well as grain boundaries, surfaces, spin–orbit coupling and localisation beyond the cell.", "structures found by": "Three supercells of different shapes each had 200 Mo sites. In each, 12 random Mo atoms were replaced by Si. Each cell was shaken and relaxed on the learned potential PET-MAD, and PBEsol then relaxed its atoms and its cell. The disorder is frozen in, and wasn't annealed. We didn't calculate whether the crystal would hold so much, or would hold it in this form, so a real film may instead have other defects, clusters or a second phase.", "our tests": "We compared about 680 of our results with about 3 defects for each 100 sites, in PBEsol, with the dilute limit by another method and program, which they needn't match exactly. In hosts with ample carriers, about 530 defects with no spin gave a median of 0.99 times that limit, with four fifths between 0.78 and 1.22 times, and all between 0.3 and 2.5. Another 70 weak scatterers, whose limit is under 5 µΩ·cm, gave 0.8 to 2.3 times, and 34 that were run with spin 0.2 to 1.9. In semimetals and other hosts with few carriers, 46 gave 0.1 to 3.3 times. That leaves out the cases that we call unresolved and ten whose guests lay in another place, and no larger amount was compared. The functionals share these errors, so their spread is no bound on them.", "lab check": "This method narrowly passed its lab check on crystals. r²SCAN (or PBEsol, for three with moments) was off by a factor of 1.32 on average, where our limit for passing is 1.35, against the measured residual resistivities of 21 crystals with 2 to 26% of vacancies or solutes. It gave 0.6 to 1.3 times the measured value, but 3.5 times for one nitride whose perfect crystal is unstable. It put in the right order all ten pairs that differ only in amount, and whose measured values differ by over 20%. None had interstitials or exchanged atoms, and none was of NiAl, TiN, Ru, Mo, Rh or Ir.", "results": {"r²SCAN": {"the residual resistivity, in µΩ·cm": 42.7, "the same from each cell alone, µΩ·cm": [42.1, 42.7, 43.2], "the same from η of 0.2 to 0.6 eV, µΩ·cm": 44.5, "the same for the perfect crystal, which should give zero, µΩ·cm": 0.1, "states at the Fermi level, per eV and atom": 0.52, "the perfect crystal's states there": 0.52}, "PBEsol": {"the residual resistivity, in µΩ·cm": 41.3, "the same from each cell alone, µΩ·cm": [40.7, 41.5, 41.7], "the same from η of 0.2 to 0.6 eV, µΩ·cm": 43.1, "the same for the perfect crystal, which should give zero, µΩ·cm": 0.1, "states at the Fermi level, per eV and atom": 0.56, "the perfect crystal's states there": 0.57}, "LDA": {"the residual resistivity, in µΩ·cm": 41.0, "the same from each cell alone, µΩ·cm": [40.7, 41.1, 41.1], "the same from η of 0.2 to 0.6 eV, µΩ·cm": 42.7, "the same for the perfect crystal, which should give zero, µΩ·cm": 0.1, "states at the Fermi level, per eV and atom": 0.57, "the perfect crystal's states there": 0.57}}, "the methods' range, as % of their mean": 4, "the resistivity over the number of defects for each 100 of all the sites, µΩ·cm": {"r²SCAN": 7.1, "PBEsol": 6.9, "LDA": 6.8}, "each element's rough share of the states at the Fermi level within the atoms' spheres, in r²SCAN, %": {"Mo": 99, "Si": 1}, "the relaxed cells, in PBEsol": {"density, g/cm³": 10.2, "the perfect crystal's density, g/cm³": 10.5, "swelling over the perfect crystal with as many sites, % by volume (unsure by 0.5 points or more)": -1.2, "the largest principal strain of any cell against the perfect crystal, at equal volumes, % (unsure by up to 2 points)": 0.1, "rms move of the atoms from their sites, Å": 0.03, "shortest and typical distance from an atom of the first element to the nearest of the second, Å": {"Si–Si": [2.78, 3.28], "Si–Mo": [2.61, 2.67], "Mo–Mo": [2.6, 2.67]}}, "the first cell": {"vectors, Å": [[-3.113, -6.226, -12.441], [3.11, -12.428, 6.21], [-13.993, -1.552, 4.659]], "atoms, Å": [["Si", -4.67, -17.1, -4.7], ["Si", -7.77, -17.09, 1.56], ["Si", -1.6, -14.05, -1.62], ["Si", 0.04, -12.38, 0.04], ["Si", -9.32, -9.38, 0.0], ["Si", -9.31, -6.16, 0.0], ["Si", -9.34, -12.42, 6.21], ["Si", -1.55, -4.66, -1.62], ["Si", 0.0, -9.31, 3.11], ["Si", -4.66, -7.77, 4.65], ["Si", -1.57, -4.69, 1.61], ["Si", -10.9, -4.67, 4.64], ["Mo", -9.34, -18.65, -3.13], ["Mo", -7.74, -17.11, -4.66], ["Mo", -6.22, -15.55, -6.23], ["Mo", -6.24, -18.66, -3.11], ["Mo", -3.11, -15.56, -6.28], ["Mo", -1.56, -13.99, -7.76], ["Mo", -1.6, -17.13, -4.69], ["Mo", -14.0, -13.99, -4.69], ["Mo", -12.46, -12.47, -6.25], ["Mo", -14.0, -17.11, -1.57], ["Mo", -12.44, -15.54, -3.12], ["Mo", -10.9, -13.99, -4.68], ["Mo", -9.35, -12.44, -6.23], ["Mo", -7.79, -10.92, -7.77], ["Mo", -6.23, -9.33, -9.33], ["Mo", -4.67, -7.83, -10.89], ["Mo", -12.47, -18.65, -0.03], ["Mo", -10.89, -17.12, -1.57], ["Mo", -9.34, -15.56, -3.12], ["Mo", -7.78, -13.99, -4.72], ["Mo", -6.22, -12.43, -6.22], ["Mo", -4.67, -10.88, -7.81], ["Mo", -3.11, -9.35, -9.32], ["Mo", -7.78, -17.1, -1.53], ["Mo", -6.23, -15.55, -3.12], ["Mo", -4.67, -14.04, -4.68], ["Mo", -3.11, -12.44, -6.23], ["Mo", -1.55, -10.89, -7.77], ["Mo", -4.67, -17.11, -1.61], ["Mo", -3.12, -15.56, -3.15], ["Mo", -1.56, -14.0, -4.64], ["Mo", 0.01, -15.56, -3.14], ["Mo", -15.56, -9.33, -6.23], ["Mo", -14.0, -7.82, -7.78], ["Mo", -13.99, -10.89, -4.72], ["Mo", -12.44, -9.34, -6.22], ["Mo", -10.88, -7.78, -7.79], ["Mo", -14.0, -14.0, -1.57], ["Mo", -12.44, -12.43, -3.12], ["Mo", -10.88, -10.87, -4.67], ["Mo", -9.34, -9.33, -6.21], ["Mo", -7.77, -7.8, -7.77], ["Mo", -6.22, -6.24, -9.33], ["Mo", -12.44, -15.55, -0.01], ["Mo", -10.89, -14.01, -1.57], ["Mo", -9.33, -12.45, -3.12], ["Mo", -7.77, -10.88, -4.66], ["Mo", -6.23, -9.33, -6.23], ["Mo", -4.67, -7.75, -7.78], ["Mo", -3.11, -6.23, -9.34], ["Mo", -10.85, -17.08, 1.54], ["Mo", -9.34, -15.53, -0.02], ["Mo", -7.75, -14.0, -1.59], ["Mo", -6.22, -12.44, -3.12], ["Mo", -4.66, -10.9, -4.68], ["Mo", -3.11, -9.33, -6.21], ["Mo", -1.56, -7.78, -7.78], ["Mo", -6.22, -15.53, -0.02], ["Mo", -4.63, -14.0, -1.57], ["Mo", -3.11, -12.43, -3.12], ["Mo", -1.56, -10.89, -4.67], ["Mo", -3.11, -15.54, -0.01], ["Mo", -0.01, -12.44, -3.09], ["Mo", -0.01, -15.5, -0.03], ["Mo", -14.0, -7.77, -4.66], ["Mo", -12.45, -6.23, -6.22], ["Mo", -13.99, -10.88, -1.58], ["Mo", -12.45, -9.32, -3.11], ["Mo", -10.88, -7.75, -4.67], ["Mo", -9.33, -6.22, -6.2], ["Mo", -12.45, -12.44, 0.0], ["Mo", -10.89, -10.91, -1.57], ["Mo", -9.34, -9.33, -3.07], ["Mo", -7.77, -7.77, -4.67], ["Mo", -6.22, -6.22, -6.22], ["Mo", -4.67, -4.63, -7.78], ["Mo", -12.46, -15.53, 3.1], ["Mo", -10.89, -13.98, 1.55], ["Mo", -9.34, -12.41, 0.0], ["Mo", -7.76, -10.9, -1.56], ["Mo", -6.22, -9.32, -3.12], ["Mo", -4.67, -7.77, -4.67], ["Mo", -3.11, -6.21, -6.23], ["Mo", -9.34, -15.54, 3.1], ["Mo", -7.77, -14.02, 1.54], ["Mo", -6.2, -12.44, -0.01], ["Mo", -4.66, -10.88, -1.56], ["Mo", -3.1, -9.31, -3.1], ["Mo", -1.54, -7.78, -4.68], ["Mo", -6.21, -15.53, 3.09], ["Mo", -4.65, -13.98, 1.55], ["Mo", -3.07, -12.42, -0.02], ["Mo", -1.55, -10.86, -1.55], ["Mo", -13.98, -10.87, 1.57], ["Mo", -1.55, -13.97, 1.51], ["Mo", 1.56, -13.97, 1.55], ["Mo", -15.55, -6.22, -3.11], ["Mo", -13.98, -7.76, -1.56], ["Mo", -12.45, -6.22, -3.1], ["Mo", -12.4, -9.32, 0.0], ["Mo", -10.87, -7.77, -1.55], ["Mo", -9.33, -6.21, -3.05], ["Mo", -7.8, -4.66, -4.69], ["Mo", -12.44, -12.41, 3.11], ["Mo", -10.88, -10.9, 1.55], ["Mo", -7.77, -7.77, -1.55], ["Mo", -6.22, -6.21, -3.11], ["Mo", -4.67, -4.66, -4.68], ["Mo", -10.91, -13.98, 4.65], ["Mo", -9.33, -12.43, 3.14], ["Mo", -7.76, -10.91, 1.56], ["Mo", -6.25, -9.33, -0.01], ["Mo", -4.66, -7.76, -1.54], ["Mo", -3.12, -6.22, -3.13], ["Mo", -1.53, -4.66, -4.64], ["Mo", -9.33, -15.49, 6.2], ["Mo", -7.77, -13.98, 4.64], ["Mo", -6.21, -12.43, 3.1], ["Mo", -4.66, -10.87, 1.54], ["Mo", -3.12, -9.31, 0.0], ["Mo", -1.55, -7.74, -1.56], ["Mo", -4.65, -13.97, 4.66], ["Mo", -3.12, -12.43, 3.1], ["Mo", -1.55, -10.85, 1.57], ["Mo", 0.0, -9.35, 0.04], ["Mo", -1.55, -13.99, 4.64], ["Mo", 0.0, -12.39, 3.07], ["Mo", -12.39, -12.4, 6.22], ["Mo", -14.0, -4.65, -1.56], ["Mo", -13.98, -7.77, 1.53], ["Mo", -12.39, -6.2, -0.01], ["Mo", -10.89, -4.66, -1.58], ["Mo", -12.44, -9.31, 3.11], ["Mo", -10.88, -7.77, 1.55], ["Mo", -7.75, -4.65, -1.57], ["Mo", -6.21, -3.1, -3.11], ["Mo", -10.89, -10.84, 4.65], ["Mo", -9.34, -9.32, 3.05], ["Mo", -7.77, -7.77, 1.54], ["Mo", -6.25, -6.21, -0.01], ["Mo", -4.62, -4.65, -1.57], ["Mo", -3.11, -3.08, -3.13], ["Mo", -10.88, -13.99, 7.77], ["Mo", -7.77, -10.87, 4.65], ["Mo", -6.22, -9.33, 3.09], ["Mo", -4.65, -7.76, 1.58], ["Mo", -3.12, -6.21, -0.01], ["Mo", -7.77, -13.98, 7.76], ["Mo", -6.25, -12.45, 6.2], ["Mo", -4.66, -10.84, 4.65], ["Mo", -3.09, -9.32, 3.1], ["Mo", -1.55, -7.72, 1.55], ["Mo", -0.01, -6.22, -0.02], ["Mo", -3.12, -12.44, 6.2], ["Mo", -1.55, -10.88, 4.69], ["Mo", 0.01, -12.44, 6.19], ["Mo", 1.56, -10.9, 4.66], ["Mo", -13.98, -4.66, 1.52], ["Mo", -12.48, -6.23, 3.1], ["Mo", -10.88, -4.65, 1.57], ["Mo", -9.33, -3.14, -0.01], ["Mo", -12.44, -9.3, 6.2], ["Mo", -10.88, -7.73, 4.65], ["Mo", -9.34, -6.2, 3.05], ["Mo", -7.74, -4.66, 1.56], ["Mo", -6.22, -3.1, -0.01], ["Mo", -10.91, -10.87, 7.77], ["Mo", -9.34, -9.36, 6.18], ["Mo", -7.75, -7.77, 4.65], ["Mo", -6.23, -6.22, 3.1], ["Mo", -4.62, -4.65, 1.55], ["Mo", -3.09, -3.13, -0.01], ["Mo", -1.55, -1.6, -1.56], ["Mo", -9.34, -12.44, 9.29], ["Mo", -7.77, -10.86, 7.76], ["Mo", -6.23, -9.32, 6.21], ["Mo", -3.12, -6.22, 3.11], ["Mo", 0.01, -3.12, -0.01], ["Mo", -1.6, -7.77, 4.67], ["Mo", 0.01, -6.26, 3.11], ["Mo", -12.46, -3.11, 3.1], ["Mo", -12.49, -6.22, 6.21], ["Mo", -9.33, -3.09, 3.1], ["Mo", -7.78, -1.57, 1.56], ["Mo", -7.81, -4.66, 4.66], ["Mo", -6.22, -3.11, 3.11], ["Mo", -4.67, -1.52, 1.55], ["Mo", 3.11, -12.43, 6.21]]}, "run_times": ["relaxations with the learned potential PET-MAD, and not DFT, 4 runs (200 atoms): 20 to 41 s each on 4 vCPUs (AMD EPYC).", "PBEsol relaxation, in VASP, 6 runs (200 atoms): 280 to 2,769 s each on 32 vCPUs (AMD EPYC).", "r²SCAN single point with optical matrix elements, in VASP, 6 runs (200 atoms): 2,117 to 2,708 s each on 32 vCPUs (AMD EPYC).", "PBEsol single point with optical matrix elements, in VASP, 6 runs (200 atoms): 1,168 to 3,271 s each on 32 vCPUs (AMD EPYC).", "LDA single point with optical matrix elements, in VASP, 6 runs (200 atoms): 1,130 to 2,623 s each on 32 vCPUs (AMD EPYC)."]}